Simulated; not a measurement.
{"formula": "CrTaF6", "space_group": "I4/mmm", "property": "magnetic ground state among collinear orders", "method": {"name": "r²SCAN", "program": "dft", "known_error": "On insulators without a U in our tests, it told rightly whether a magnet has a net moment or is an antiferromagnet in 124 of 135, missed measured ordered moments by 0.4 μB on average, and gave an order to 9 of 22 that really have none. Its competing phases and elements may have used any of our builds. Put on one zero, their energies agreed within 0.13 meV per atom in nine of ten, but about one magnetic run in fifty ended in another state."}, "notes": ["The moments are spins alone, and a site's is that within a sphere whose radius is about 0.4 of its atom's shortest bond. That holds only a third to three quarters of a 4d or 5d ion's spin.", "The values with spin–orbit coupling rest on a further run, with no atom moved and the spins started along c. All the others leave it out.", "The magnetic orders were compared without spin–orbit coupling, which is strong on Ta, and can change which is lowest.", "r²SCAN puts the magnetic metals Cr, Fe and Co too low in energy beside many of their compounds, so this crystal's energy above the hull may be too high."], "caution": "Some of these results are doubtful; see the notes after them.", "structure": {"cell": {"a": 5.647, "c": 8.63}, "sites": [["Cr", "2a", 0, 0, 0], ["Ta", "2b", 0, 0, 0.5], ["F", "4e", 0, 0, 0.2784], ["F", "8h", 0.2471, 0.2471, 0]], "relaxed_in": "r²SCAN", "starting_structure": "a calculated one from the Alexandria database"}, "values": {"magnetic_order": "antiferromagnetic", "kind_of_order_is_decided_in_this_method": false, "net_moment_μB_per_formula_unit": 0.0, "site_moments_μB": {"Cr": [3.09, -3.09], "Ta": [0.38, -0.38]}, "with_spin_orbit": {"sizes_of_spin_moments_μB": {"Cr": 3.09, "Ta": 0.37}}, "without_it_on_the_same_k_points": {"sizes_of_spin_moments_μB": {"Cr": 3.09, "Ta": 0.38}}, "list_of_orders": [{"order": "the ground state's order (spins opposed in 2/3 of the Cr–Cr pairs at 5.80 Å)", "energy_meV_per_magnetic_atom": -179}, {"order": "parallel spins", "energy_meV_per_magnetic_atom": 0}, {"order": "spins opposed in half of the Cr–Cr pairs at 5.80 Å (no moment on Ta)", "energy_meV_per_magnetic_atom": 164}]}, "ground_state": {"method": "r²SCAN", "program": "dft", "energy_above_hull_meV_per_atom": 108}, "notes_on_the_results": {"notes": ["By their coarse meshes of k-points, the list's energies can be several meV off.", "The crystal's relaxation began in space group Fm-3m with 8 atoms in the primitive cell, and didn't keep that symmetry.", "The magnetic order is undecided, since the states that were compared may fill their orbitals differently. The values are for the one that ends lowest. Spins are parallel out to 5.65 Å, and opposed in all of the Cr–Cr pairs at 5.88 Å and in none at 7.99 Å. The spins form alternating (001) layers, 4.3 Å apart. In the usual cubic axes of the undistorted crystal, they are (100) layers. The pairs that F bridges at over 140° are Cr–F–Ta at 3.99 Å (180°), all opposed; and Cr–F–Ta at 4.31 Å (180°), all parallel.", "This is the lowest state found from ten collinear starts. The list's distances and energies, per Cr, are from rougher runs with fewer k-points, on one structure from earlier in the search, far from the final one. With the two compared states relaxed and with the full k-points, this state lies 406 meV per Cr below parallel spins.", "This order ends lower than in the list, after a relaxation that strains the crystal by up to 5.0% and shifts atoms by up to 0.17 Å.", "The starting structure's symmetry leaves electrons in a partly filled degenerate level, which this order's lower symmetry splits. Parallel spins weren't found with it split alike, so the difference between the two isn't a coupling of spins alone.", "Without a U, the gap in r²SCAN of a compound with moments on an open d shell can be several times too narrow."]}}